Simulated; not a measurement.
{"formula": "Hf3ZrN3", "space_group": "I-43m", "property": "electric field gradients and quadrupole couplings", "method": {"name": "r²SCAN", "program": "dft", "known_error": "In our tests on 74 crystals, none a known magnet or with a U, 83 quadrupole couplings lay typically 10% from the measured ones, but small ones can be far off, and in four salts with nearly degenerate d orbitals Fe's Mössbauer splittings were mostly 1.6 to 3 times too large."}, "notes": ["The gradients are for atoms at rest. Vzz is the tensor's principal value of largest size. A coupling is the size of eQVzz/h, for the isotope's tabulated quadrupole moment Q (Stone, IAEA, INDC(NDS)-0833, 2021).", "Spin–orbit coupling is left out, which can move the gradients at and beside Hf. In our tests it moved some heavy elements' by next to nothing, and Bi's in Bi₂Se₃ by over half.", "The gradients are those of the magnetic state, whose order, uneven filling of the orbitals or slight distortion can give a site a gradient or an asymmetry that the structure's symmetry forbids. Where it makes a site's atoms differ, the largest is given. An NQR line leaves out the hyperfine field of that order, which would split it."], "caution": "Some of these results are doubtful; see the notes after them.", "structure": {"cell": {"a": 9.082}, "sites": [["Hf", "24g", 0.1258, 0.1258, 0.3799], ["Zr", "8c", 0.3729, 0.3729, 0.3729], ["N", "24g", 0.1245, 0.1245, 0.6208]], "relaxed_in": "r²SCAN", "starting_structure": "a calculated one from the Alexandria database"}, "values": {"sites": {"Hf": {"Vzz_1e21_V_per_m2": -2.43, "asymmetry": 0.27, "isotope": "177Hf", "quadrupole_coupling_size_MHz": 198, "highest_NQR_line_MHz": 42.1}, "Zr": {"Vzz_1e21_V_per_m2": -3.67, "asymmetry": 0.0, "isotope": "91Zr", "quadrupole_coupling_size_MHz": 15.6, "highest_NQR_line_MHz": 4.69}, "N": {"Vzz_1e21_V_per_m2": 0.24, "asymmetry": 0.48, "Vzz_axis": "at 31° to its shortest bond (to Hf)", "isotope": "14N", "quadrupole_coupling_size_MHz": 0.116, "highest_NQR_line_MHz": 0.101}}}, "ground_state": {"method": "r²SCAN", "program": "dft", "energy_above_hull_meV_per_atom": 68, "magnetic_order": "ferromagnetic", "kind_of_order_is_decided_in_this_method": false}, "notes_on_the_results": {"notes": ["At N, a coarser mesh of k-points changes the gradient by 10%.", "By Löwdin's projections, N's p orbital along the axis of Vzz holds 1.39 electrons, and the two across it 1.41 each on average. These counts move charge from anions to cations, so they compare only between sites with like neighbours, and to about 0.03 electron. In our tests an imbalance of under 0.2 electron followed the gradient poorly.", "At Hf and Zr, a coarser mesh of k-points may change the gradient by up to a quarter, or by 0.04 × 10²¹ V/m² where it is small.", "The remaining notes are on the crystal's structure and ground state.", "The magnetic order is undecided, since a rougher run with opposed spins, which are slight within the atomic spheres, ended near or below parallel spins and wasn't followed up. DFT often gives a metal weak moments that the real one lacks, so this one's may not be real."]}, "run_times": {"this_property": ["r²SCAN single point with electric field gradients, 2 runs (28 atoms, spin-polarised): 63 s (6×6×6 k-mesh) and 74 s (7×7×7 k-mesh) on 16 vCPUs (AMD EPYC).", "r²SCAN single point (28 atoms, 7×7×7 k-mesh, spin-polarised): 78 s on 16 vCPUs (AMD EPYC).", "Together these used 57 vCPU-minutes."]}}